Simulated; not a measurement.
{"formula": "SrAc2H4S2", "space_group": "I4/mmm", "property": "electric field gradients and quadrupole couplings", "method": {"name": "r²SCAN", "program": "dft", "known_error": "In our tests on 74 crystals, 83 quadrupole couplings of various elements lay typically 10% from the measured ones, and within 25% four times in five, though small ones can be far off."}, "notes": ["The gradients are for atoms at rest. Vzz is the tensor's principal value of largest size. A coupling is the size of eQVzz/h, for the isotope's tabulated quadrupole moment Q (Stone, IAEA, INDC(NDS)-0833, 2021).", "We haven't compared a gradient at Ac with measurement, so the known error doesn't cover it.", "Our tests had no ²H.", "The values leave out spin–orbit coupling.", "The remaining notes are on the crystal's structure and ground state.", "The gap in r²SCAN is typically 20 to 30% too narrow, by our tests."], "structure": {"cell": {"a": 4.202, "c": 19.559}, "sites": [["Sr", "2a", 0, 0, 0], ["Ac", "4e", 0, 0, 0.3465], ["H", "8g", 0, 0.5, 0.0714], ["S", "4e", 0, 0, 0.1904]], "relaxed_in": "r²SCAN", "starting_structure": "a calculated one, made by putting other elements into a structure from the Materials Project or the Crystallography Open Database and relaxing it with the learned potential PET-OMat"}, "values": {"sites": {"Sr": {"Vzz_1e21_V_per_m2": -0.144, "asymmetry": 0.0, "isotope": "87Sr", "quadrupole_coupling_size_MHz": 1.06, "highest_NQR_line_MHz": 0.177}, "Ac": {"Vzz_1e21_V_per_m2": 9.65, "asymmetry": 0.0}, "H": {"Vzz_1e21_V_per_m2": 0.031, "asymmetry": 0.18, "isotope": "2H", "quadrupole_coupling_size_MHz": 0.0022, "highest_NQR_line_MHz": 0.0017}, "S": {"Vzz_1e21_V_per_m2": -0.61, "asymmetry": 0.0, "Vzz_axis": "along c (towards a neighbouring Ac)", "isotope": "33S", "quadrupole_coupling_size_MHz": 1.02, "highest_NQR_line_MHz": 0.51}}}, "ground_state": {"method": "r²SCAN", "program": "dft", "energy_above_hull_meV_per_atom": 50, "magnetic_order": "none"}, "notes_on_the_results": {"notes": ["By Löwdin's projections, S's p orbital along the axis of Vzz holds 1.55 electrons, and the two across it 1.53 each on average. These counts move charge from anions to cations, so they compare only between sites with like neighbours, and to about 0.03 electron. In our tests an imbalance of under 0.2 electron followed the gradient poorly."]}, "run_times": {"this_property": ["r²SCAN single point with electric field gradients (9 atoms, 243 k-points): 14 s on 4 vCPUs (Intel Xeon).", "r²SCAN single point (9 atoms, 243 k-points): 19 s on 4 vCPUs (Intel Xeon).", "Together these used 2.2 vCPU-minutes."]}}